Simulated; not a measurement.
{"series": "on bare Ta(110): TaL₅ dissociates at its bond to L", "what_changes": "the ligand L", "about": "These values are gathered from the members' own records, and the series may have further members that aren't given here. A pair of members is compared in the methods that have both. The methods disagree on it if two put it in opposite orders, each by more than any stated margin, and it's otherwise too close to tell if one is within that margin. Signs are counted likewise. A percentage is null where the mean size is within the margin. Agreement between methods doesn't show that they're right.", "quantities": [{"quantity": "the reaction energy, in eV", "methods_and_checks": ["Plane-wave PAW DFT on slabs in the DFT code, with no zero-point terms. A learned potential proposed the structures, r²SCAN+rVV10 converged them, and any other method is a single point on those. This sort of step missed our check against measurements. Against 10 barriers from the gas to the dissociation of H₂, CH₄ and NH₃ on elemental metals, derived from experiments, r²SCAN+rVV10 was off by 0.34 eV on average (55% of their mean size), and too low in 9. Of 24 differences over 0.3 eV between those cases, r²SCAN+rVV10 had the right sign in 24, and was off by 0.26 eV (35%) on average. Most of the references are for a rigid face, where ours relaxes. That of H₂ on Ru is on the way in from the gas, where ours is a later saddle. No precursor was checked. RPBE has no dispersion term, so can put a state that dispersion binds, as it does a large adsorbed molecule, far too high. The methods' agreement is therefore also counted without it."], "members": [{"member": "Cl", "note": "Its own record lists a doubt.", "r²SCAN+rVV10": -6.19, "rev-vdW-DF2": -5.34, "RPBE": -3.34}, {"member": "NMe₂", "note": "Its own record lists a doubt.", "r²SCAN+rVV10": -4.28, "rev-vdW-DF2": -3.48, "RPBE": -0.35}], "agreement": {"margin": 0.03, "all methods but RPBE": {"on_each_member's_sign": {"agree": 2, "disagree": 0}, "on_each_pair's_order": {"agree": 1, "disagree": 0}}, "all methods": {"on_each_member's_sign": {"agree": 2, "disagree": 0}, "on_each_pair's_order": {"agree": 1, "disagree": 0}}, "rev-vdW-DF2 against r²SCAN+rVV10": {"on_each_member's_sign": {"agree": 2, "disagree": 0}, "on_each_pair's_order": {"agree": 1, "disagree": 0}, "mean_difference": 0.825, "mean_absolute_difference_as_percent_of_the_mean_size": 15.8, "mean_absolute_difference_in_changes_between_members_as_percent_of_their_mean_size": 2.6}, "RPBE against r²SCAN+rVV10": {"on_each_member's_sign": {"agree": 2, "disagree": 0}, "on_each_pair's_order": {"agree": 1, "disagree": 0}, "mean_difference": 3.39, "mean_absolute_difference_as_percent_of_the_mean_size": 64.8, "mean_absolute_difference_in_changes_between_members_as_percent_of_their_mean_size": 56.5}}}]}